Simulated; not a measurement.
{"formula": "YS2", "space_group": "C2/m", "property": "spin–orbit splittings at the band edges", "method": {"name": "r²SCAN with spin–orbit coupling", "program": "dft", "known_error": "In our tests on 11 semiconductors with no atom heavier than tellurium, r²SCAN's split-off energies were typically 5% under the measured ones (in Carrier and Wei, arXiv:cond-mat/0403409), while its gaps are usually too narrow, and its spin splittings have had only one test against measurement (Sakano et al., arXiv:1205.3005)."}, "notes": ["The bands, and so the gap, were made self-consistent with spin–orbit coupling, with no atom moved.", "The crystal has an inversion, which with time reversal keeps every level twofold, so no band's spins are split.", "Coordinates of k are in the reciprocal axes of the conventional cell.", "The remaining notes are on the crystal's structure and ground state.", "The gap in r²SCAN is typically 20 to 30% too narrow, by our tests."], "structure": {"cell": {"a": 8.836, "b": 4.281, "c": 7.324, "beta": 95.53}, "sites": [["Y", "4i", 0.1779, 0, 0.2216], ["S", "4i", 0.1365, 0, 0.8466], ["S", "4i", 0.3925, 0, 0.5449]], "relaxed_in": "r²SCAN", "starting_structure": "a calculated one from the Open Quantum Materials Database"}, "values": {"r²SCAN_gap_without_the_coupling_eV": 2.21, "r²SCAN_gap_with_the_coupling_eV": 2.2, "valence_top_at": "near k = (0.9, 0.03, 0.27)", "conduction_bottom_at": "zone-boundary point k = (0, 0, 0.5)", "valence_spin_splitting_meV": 0, "valence_spin_splitting_coefficient_α_eV_Å": 0, "conduction_spin_splitting_meV": 0, "conduction_spin_splitting_coefficient_α_eV_Å": 0}, "ground_state": {"method": "r²SCAN", "program": "dft", "energy_above_hull_meV_per_atom": 3, "magnetic_order": "none"}, "notes_on_the_results": {"notes": ["Without the coupling, neither edge is a threefold level that lies clear of the other bands, so no split-off energy is given."]}, "run_times": {"this_property": ["r²SCAN+SOC single point with band energies (6 atoms, 72 k-points, with a search for the band edges over many further k-points): 5 s on 16 vCPUs (AMD EPYC)."]}}